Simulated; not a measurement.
{"formula": "CsSc(SeO3)2", "space_group": "Pnma", "property": "orbital make-up of the electronic states", "method": {"name": "r²SCAN, with Löwdin's projections of the states", "program": "our DFT code", "known_error": "In our tests on 61 crystals, our DFT code and VASP agreed within 0.05 eV on a centre and 1 point on a share nine times in ten, but another choice of orbitals often changes a share by 10 to 60% of itself, and typically moves a centre by 0.1 eV, or by 0.3 for an early metal's d and 0.7 for a metal's p."}, "notes": ["Our DFT code projects the states on free atoms' orbitals, made orthogonal by Löwdin's method, and our own script averages over energy, so counts and shares are approximate.", "A shell's centre is the mean energy of the middle 80% of its filled states, over all its element's atoms, and its marks are the means around their 10% and 90% points. Its count includes its share of the bonds, so a formally empty shell has one too.", "What a shell has below the lowest energy that is counted, as in the 2s bands of N, O and F, is left out, so its count can be short.", "Energies are from the valence-band top, and states are counted down to −12 eV, or −17 for Cs 5p. A shell may have gaps between its marks, so its centre is a mean and needn't be a level. Weight in a distant band can pull a mark far out, and the centre too.", "The shares of the highest filled and the lowest empty state are means over any states that are degenerate with them. Those within 0.3 eV can differ, since a flatter band nearby can outweigh that state.", "The rest of the states lies in shells that aren't named, such as most elements' outer s, or in no orbital, as between the atoms. Most metals' empty p shells aren't projected on, so their neighbours' counts and shares take in part of that weight.", "The empty d shell of Cs isn't projected on, so the other atoms' shares take in part of that weight.", "The d shell of Sc is wide enough to take in part of the neighbours' states, so its weight in the filled states can be too high.", "These states are calculated without spin–orbit coupling, which would split Cs 5p and Se 4p.", "The remaining notes are on the crystal's structure and ground state.", "The gap in r²SCAN is typically 20 to 30% too narrow, by our tests."], "values": {"filled_shells": {"Cs 5p": {"electrons_per_atom": 6.0, "centre_eV": -6.08, "lower_mark_eV": -6.2, "upper_mark_eV": -5.1}, "Sc 3d": {"electrons_per_atom": 1.2, "centre_eV": -2.93, "lower_mark_eV": -6.6, "upper_mark_eV": -0.9}, "Se 4p": {"electrons_per_atom": 2.1, "centre_eV": -4.54, "lower_mark_eV": -6.0, "upper_mark_eV": -0.8}, "O 2p": {"electrons_per_atom": 4.9, "centre_eV": -2.26, "lower_mark_eV": -5.6, "upper_mark_eV": -0.4}}, "shares_within_0.3_eV_of_the_valence_band_top_percent": {"O 2p": 75, "Se 4p": 11, "Sc 3d": 1, "the rest": 13}, "shares_within_0.3_eV_of_the_conduction_band_bottom_percent": {"Sc 3d": 54, "Se 4p": 25, "O 2p": 8, "the rest": 12}, "shares_of_the_highest_filled_state_percent": {"O 2p": 73, "Se 4p": 12, "Sc 3d": 1, "the rest": 14}, "shares_of_the_lowest_empty_state_percent": {"Sc 3d": 43, "Se 4p": 30, "O 2p": 10, "the rest": 17}}, "structure": {"cell": {"a": 17.629, "b": 5.629, "c": 7.015}, "sites": [["Cs", "4c", 0.1064, 0.25, 0.1299], ["Sc", "4c", 0.3705, 0.25, 0.1465], ["Se", "4c", 0.0314, 0.25, 0.6091], ["Se", "4c", 0.2505, 0.25, 0.5844], ["O", "4c", 0.315, 0.25, 0.405], ["O", "4c", 0.4348, 0.25, 0.8848], ["O", "8d", 0.0524, 0.0139, 0.7518], ["O", "8d", 0.1953, 0.0164, 0.5209]], "relaxed_in": "r²SCAN", "starting_structure": "a measured one from the Crystallography Open Database"}, "ground_state": {"method": "r²SCAN", "program": "our DFT code", "energy_above_hull_meV_per_atom": 0, "magnetic_order": "none"}, "notes_on_the_results": {"notes": ["The highest energy at which Cs 5p holds most of the states is −5.99 eV, and the next band begins 0.40 eV above that."]}, "run_times": {"this_property": ["Our DFT code, r²SCAN single point with density of states (40 atoms, 60 k-points, 320-point k-mesh for the density of states): 1.8 min on 16 vCPUs (AMD EPYC)."]}}